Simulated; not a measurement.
{"formula": "RbSn2(PO4)3", "space_group": "R-3", "property": "point defect", "of": {"defect": "Sb on Sn's site", "site": ["Sn", "6c", 0, 0, 0.3443]}, "method": {"name": "HSE06 supercell at one k-point, with the atoms held where r²SCAN left them after a search in PBEsol, and corrected for its size", "program": "VASP 6.6.1, with our DFT code for the band gap and the permittivities, and pydefect 0.10.1 for the correction"}, "notes": ["Charges from +1 to −1 were calculated, in a supercell of 108 atoms whose images lie 9.4 Å apart. There, at one mean-value k-point, away from Γ, VASP relaxed twelve defect structures with PBEsol, and then, with r²SCAN, the best at each charge that the defect held. A relaxation stops, often at its first step in the second functional, once it is predicted to gain under 4 meV more in the first or 8 meV in the second, and that gain is counted. One that runs out of steps may have up to 50 meV left. The size correction (after Kumagai and Oba) uses a static permittivity of 6.7. Of two sites it is on the one that is lowest at a charge of +1, by 0.08 eV in PBEsol. Its other charges were started only there, and on another site its levels may differ.", "VASP then ran HSE06 on three of the defect's structures and on the perfect cell, with the atoms held. Those are the states that were stable in r²SCAN or might become so, and the hybrid hasn't tested any other charge. The valence-band top is the perfect cell's highest level, moved by r²SCAN's step from its k-point to the true top, and the gap of 5.7 eV is HSE06's by our DFT code. These values leave out spin–orbit coupling, which hardly changes the ground state's gap.", "Only the nearest neighbours are listed, so longer bonds may be left out.", "The remaining notes are on the crystal's structure and ground state.", "The gap in r²SCAN is typically 20 to 30% too narrow, by our tests."], "caution": "Some of these results are doubtful; see the notes after them.", "values": {"host_band_gap_eV": 5.7, "stable_charges": [1, -1], "transition_levels": [{"charges": "+1/-1", "above_valence_band_eV": 3.87, "below_conduction_band_eV": 1.83}]}, "structure": {"cell": {"a": 8.332, "c": 24.115}, "sites": [["Rb", "3a", 0, 0, 0], ["Rb", "3b", 0, 0, 0.5], ["Sn", "6c", 0, 0, 0.1493], ["Sn", "6c", 0, 0, 0.3443], ["P", "18f", 0.0017, 0.2894, 0.2505], ["O", "18f", 0.0299, 0.8265, 0.0955], ["O", "18f", 0.0392, 0.2174, 0.1965], ["O", "18f", 0.0743, 0.8557, 0.3964], ["O", "18f", 0.0896, 0.8593, 0.7042]], "relaxed_in": "r²SCAN", "starting_structure": "a measured one from the Crystallography Open Database"}, "ground_state": {"method": "r²SCAN", "program": "our DFT code", "energy_above_hull_meV_per_atom": 0, "magnetic_order": "none"}, "notes_on_the_results": {"notes": ["As the Fermi level rises through the gap, the defect's charge goes from +1 to −1. (+1/−1) lies 3.87 eV above the valence-band top and 1.83 eV below the conduction-band bottom. It takes more than one electron at once (negative U), and there the charge 0 lies 0.16 eV higher.", "Counting from the valence-band top, the study from r²SCAN's energies, in the same gap, has (+1/−1) at 3.88 eV.", "At a charge of +1, it has 6 O at 1.97 Å, where Sn had 6 O at 2.04 Å. At a charge of −1, it has 6 O at 2.20 to 2.31 Å, where Sn had 6 O at 2.04 Å.", "HSE06 often makes so wide a gap too narrow, by a few tenths of an eV or, in the widest, by over 2 eV, so levels may lie further from one edge or both than is given, and one just inside the true gap may be missed."], "on_the_method": {"known_error": "Twenty donors' levels were 0.13 eV from measured ones on average, but the eight deeper than 0.1 eV were 0.3 off and the worst 1.2."}}, "run_times": {"this_property": ["Our DFT code, r²SCAN single point (36 atoms, 25 k-points): 11 s on 4 vCPUs (AMD EPYC).", "Our DFT code, HSE06 single point (36 atoms, 16 k-points): 59 s on 16 vCPUs (AMD EPYC).", "Our DFT code, r²SCAN single point with band energies (36 atoms, 50 k-points, bands at 4 k-points): 9 s on 16 vCPUs (AMD EPYC).", "Our DFT code, r²SCAN DFPT Γ-point phonons, permittivity and Born charges with their ground state (36 atoms, 25 k-points, further k-points of its own for the field's response): 83 s on 16 vCPUs (AMD EPYC).", "pydefect, finite-size charge corrections, 13 runs: 2 to 4 s each on 4 vCPUs (AMD EPYC), summing to 44 s.", "Its runs, timed or not, include those on the perfect crystal, and the semilocal search for the defect's structures."]}}